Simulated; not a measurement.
{"formula": "VFe2Rh5", "space_group": "Pbam", "property": "electric field gradients and quadrupole couplings", "method": {"name": "r²SCAN", "program": "dft", "known_error": "In our tests on 74 crystals, none a known magnet or with a U, 83 quadrupole couplings lay typically 10% from the measured ones, but small ones can be far off, and in four salts with nearly degenerate d orbitals Fe's Mössbauer splittings were mostly 1.6 to 3 times too large."}, "notes": ["The gradients are for atoms at rest. Vzz is the tensor's principal value of largest size. A coupling is the size of eQVzz/h, for the isotope's tabulated quadrupole moment Q (Stone, IAEA, INDC(NDS)-0833, 2021). A site's number counts its element's sites in the structure's order.", "The gradients are those of the magnetic state, whose order, uneven filling of the orbitals or slight distortion can give a site a gradient or an asymmetry that the structure's symmetry forbids. Where it makes a site's atoms differ, the largest is given. An NQR line leaves out the hyperfine field of that order, which would split it.", "The remaining notes are on the crystal's structure and ground state.", "r²SCAN puts the magnetic metals Cr, Fe and Co too low in energy beside many of their compounds, so one that has been made can seem unstable, most of all where that element is among its competing phases.", "r²SCAN can give a metal moments that are too large, or that the real one lacks, and can choose the wrong order."], "caution": "Some of these results are doubtful; see the notes after them.", "structure": {"cell": {"a": 5.258, "b": 10.204, "c": 4.055}, "sites": [["V", "2a", 0, 0, 0], ["Fe", "4h", 0.1687, 0.3613, 0.5], ["Rh", "2c", 0, 0.5, 0], ["Rh", "4g", 0.1017, 0.7681, 0], ["Rh", "4h", 0.1832, 0.1078, 0.5]], "relaxed_in": "r²SCAN", "starting_structure": "a calculated one from the Alexandria database"}, "values": {"sites": {"V": {"Vzz_1e21_V_per_m2": 1.96, "asymmetry": 0.2, "Vzz_axis": "towards a neighbouring Rh", "isotope": "51V", "quadrupole_coupling_size_MHz": 2.46, "highest_NQR_line_MHz": 0.525}, "Fe": {"Vzz_1e21_V_per_m2": 1.69, "asymmetry": 0.69}, "Rh1": {"Vzz_1e21_V_per_m2": 4.62, "asymmetry": 0.08}, "Rh2": {"Vzz_1e21_V_per_m2": 6.67, "asymmetry": 0.41}, "Rh3": {"Vzz_1e21_V_per_m2": -2.72, "asymmetry": 1.0}}}, "ground_state": {"method": "r²SCAN", "program": "dft", "energy_above_hull_meV_per_atom": 90, "magnetic_order": "ferrimagnetic"}, "notes_on_the_results": {"notes": ["By Löwdin's projections, V's d orbitals hold 3.75 electrons, and dxy + dx²−y² − (dxz + dyz)/2 − dz² is +0.04, with z along the axis of Vzz. These counts move charge from anions to cations, so they compare only between sites with like neighbours, and to about 0.03 electron. A positive imbalance makes Vzz more positive, but uneven p orbitals, which aren't counted, often outweigh it.", "At Fe, Rh1, Rh2 and Rh3, a coarser mesh of k-points may change the gradient by up to a quarter, or by 0.04 × 10²¹ V/m² where it is small.", "Where the asymmetry is near 1, Vzz's sign and axis say little.", "The remaining notes are on the crystal's structure and ground state.", "The crystal's relaxation moved far from the starting structure.", "The ground state leaves out spin–orbit coupling, which is strong on Rh, and can change or remove the moments, and with them the order and any gap."]}, "run_times": {"this_property": ["r²SCAN single point with electric field gradients, 2 runs (16 atoms, spin-polarised): 90 s (400 k-points) and 2.9 min (864 k-points) on 16 vCPUs (Intel Xeon).", "r²SCAN single point (16 atoms, 400 k-points, spin-polarised): 97 s on 16 vCPUs (Intel Xeon).", "Together these used 95 vCPU-minutes."]}}